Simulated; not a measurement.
{"formula": "Ba2AgP", "space_group": "R3m", "property": "spin–orbit splittings at the band edges", "method": {"name": "r²SCAN with spin–orbit coupling", "program": "dft", "known_error": "In our tests on 11 semiconductors with no atom heavier than tellurium, r²SCAN's split-off energies were typically 5% under the measured ones (in Carrier and Wei, arXiv:cond-mat/0403409), while its gaps are usually too narrow, and its spin splittings have had only one test against measurement (Sakano et al., arXiv:1205.3005)."}, "notes": ["The bands, and so the gap, were made self-consistent with spin–orbit coupling, with no atom moved.", "Coordinates of k are in the reciprocal axes of the conventional cell."], "caution": "The crystal's structure or ground state is in some doubt; see the notes after the results.", "structure": {"cell": {"a": 4.633, "c": 24.242}, "sites": [["Ba", "3a", 0, 0, 0], ["Ba", "3a", 0, 0, 0.1932], ["Ag", "3a", 0, 0, 0.4318], ["P", "3a", 0, 0, 0.5958]], "relaxed_in": "r²SCAN+rVV10", "starting_structure": "a calculated one from the Alexandria database"}, "values": {"r²SCAN_gap_without_the_coupling_eV": 0.97, "r²SCAN_gap_with_the_coupling_eV": 0.96, "valence_top_at": "near k = (0.22, 0.22, 1.5)", "conduction_bottom_at": "zone-boundary point k = (0, 0.5, 1)", "valence_spin_splitting_meV": 18, "conduction_spin_splitting_meV": 0, "conduction_spin_splitting_coefficient_α_eV_Å": 0.14}, "ground_state": {"method": "r²SCAN+rVV10", "program": "dft", "energy_above_hull_meV_per_atom": 136, "magnetic_order": "none"}, "notes_on_the_results": {"notes": ["Without the coupling, neither edge is a threefold level that lies clear of the other bands, so no split-off energy is given.", "Spins at the valence edge: the band's two branches lie 18 meV apart. The edge is a valley away from the k-points at which time reversal makes them meet, so it has no linear coefficient. Of such points the band comes nearest to the edge at the zone-boundary point k = (0.5, 0, 0.5), 90 meV lower, near which its branches part by 2αk, with α of 0.41 eV Å along [0 1 0] and next to nothing across it.", "Spins at the conduction edge: the band's two branches lie within 1 meV of each other. Near the zone-boundary point k = (0, 0.5, 1) they part by 2αk, with a linear coefficient α of 0.14 eV Å along [1 0 0], 0.11 roughly along [1 2 −1], and next to nothing at right angles to both. The spins circle round the point at right angles to k, in Rashba's pattern. Their component along any one axis makes up at most 62% of their squared length, with each direction of k weighted by its splitting squared. Rashba's pattern makes up 97% of the spins' squared length, with the same weights.", "The remaining notes are on the crystal's structure and ground state.", "At its size, the gap in r²SCAN+rVV10 is typically 20 to 40% too narrow, by our tests, and can be under half the real one."]}, "run_times": {"this_property": ["r²SCAN single point, 2 runs (4 atoms): 4 s (64 k-points) and 9 s (256 k-points) on 4 vCPUs (Intel Xeon).", "r²SCAN single point with band energies, 2 runs (4 atoms, 64 k-points): 5 s (bands at 28 k-points) and 7 s (bands at 49 k-points) on 4 vCPUs (Intel Xeon).", "r²SCAN+SOC single point with band energies (4 atoms, 64 k-points, with a search for the band edges over many further k-points): 33 s on 16 vCPUs (Intel Xeon).", "Together these used 10 vCPU-minutes."]}}